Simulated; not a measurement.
{"material": "amorphous SiO₂/largely crystalline HfO₂ with an oxide layer of 75% Sn and 25% C", "family": "dipole layers between amorphous silica and largely crystalline hafnia", "design": {"dopant": "C", "codopant": "Sn", "share": 75}, "added_cations_1e14_per_cm2": {"C": 1.81, "Sn": 5.44}, "method": "Learned potentials made this structure. NEP89 quenched the two films, and PET-MAD relaxed them, and then, with every mass set to 25 u, melted the middle of the stack at 5000 K, held it at 3200 K for 4.5 ps, cooled it to 1400 K in 9 ps and then to 100 K, and relaxed it. r²SCAN at 500 eV (PAW, Γ point, dipole correction) then relaxed it for up to 12 steps, towards 0.12 eV/Å. Atoms tagged 0 stayed where the potentials put them, and those tagged 2 moved as one body. The undoped stacks' and crystalline oxides' values were calculated beforehand in the DFT code, with the same PAW files. A threshold shift is the vacuum step of a blank, which is the same stack with a layer of HfO₂, less this stack's. In trials with C alone, no chain of bonds joined the silica to the hafnia in 12 of 16 cells. The shift of such a cell is that of two separate faces with the oxide between them, and not of a bonded gate stack. About half of the carbon was free CO₂.", "check_against_measurements": "This method missed its check: for six elements, differences between mean shifts were 0.32 V off, where 0.25 was allowed and predicting no change gives 0.44. That supports a large change's direction, and not its size. The other quantities are unchecked. No measured shift was compared for C. No measured shift was compared for Sn.", "limits": "There is no silicon channel, gate metal or fixed charge, and the layer was put at the interface by hand. The potentials have no explicit long-range electrostatics. PET-MAD's energies favour large dipoles more than r²SCAN's do, so it probably exaggerates differences between layers. The slab's free faces can set its gap. The melt's height is fixed by an assumed volume for each oxide, which the added thickness mostly repeats.", "note": "This is one small glass. Its step scatters from glass to glass by 0.6 to 1.2 V, depending on the layer, so only the mean of many is a prediction. A state's shares are as the DFT code divides it among the atoms, and another division would give other shares.", "zero_of_the_shifts": "The blank only adds HfO₂ to HfO₂, which should shift nothing, yet its vacuum step lies 0.26 ± 0.05 V from that of the stack with no layer, for an unknown cause. So the zero of these shifts is unsure by about that much, and those from the blank were mostly more negative than the measured ones. This layer's mean shift is negative from the blank and positive from the stack with no layer, so the calculation doesn't show which way it moves a threshold.", "threshold_shift_of_all_cells_V": {"mean": -0.036, "standard_error": 0.083, "cells": 109, "mean_from_the_stack_with_no_layer": 0.243}, "r2SCAN": {"vacuum_step_hafnia_less_silica_eV": -1.145, "slab_gap_eV": 2.734, "highest_filled_state_shares": {"O": 0.96, "Si": 0.0, "Hf": 0.04, "Sn": 0.0, "C": 0.0}, "lowest_empty_state_shares": {"O": 0.6, "Si": 0.02, "Hf": 0.03, "Sn": 0.34, "C": 0.01}, "threshold_shift_V": -0.283, "largest_force_left_eV_per_angstrom": 0.08, "dopants": {"C": {"effective_coordination_number": 2.5, "oxygen_bond_angstrom": 1.222, "share_of_its_oxygens_on_Si": 0.0, "share_of_its_oxygens_on_Hf": 0.2}, "Sn": {"effective_coordination_number": 4.46, "oxygen_bond_angstrom": 2.004, "share_of_its_oxygens_on_Si": 0.24, "share_of_its_oxygens_on_Hf": 0.48}}, "Si_O_Si_bridges": 45, "oxygens_on_one_Si": 6, "O_O_bonds": 0}, "structure_from_the_learned_potentials": {"cell_angstrom": [10.5, 10.5, 30.0], "elements": "O Si Si Si O O O Si O O O Si Si O Si O Si Si Si O Si O O Si O O O Si Si O O O O O Si O O Si O O Si O O O O Si O O Si O O O O Si O Si O O O Si Si O O Si O O O O O O O O O O O O O O O Hf O O O Hf O O O Hf O O Hf O Hf O O O O Hf O O O Hf O O Hf O O Hf Hf Hf O O O Hf O Hf O O O O O Hf Hf Hf Hf O O O Hf Hf O O Hf O O O Hf Hf Hf O Hf O O O Sn O O O Sn O Sn O O O O O O O O Sn O Sn Sn C O O C O", "tags": "001111000001101110010001101001100011101001111100110101001111100011011110122121111112121212212111211222211221211221212212121221111222122211212221111111111111111111111111", "positions_angstrom": [[3.377, 3.662, 6.087], [4.443, 4.417, 7.071], [6.935, 6.289, 9.287], [2.183, 1.428, 11.229], [7.215, 7.411, 13.047], [0.774, 5.46, 11.57], [4.053, 10.207, 8.535], [3.452, 9.07, 7.532], [10.32, 10.194, 5.9], [0.429, 7.787, 7.184], [9.6, 4.135, 7.398], [3.624, 7.509, 11.256], [4.586, 10.364, 10.051], [0.727, 4.237, 5.443], [3.858, 0.607, 13.605], [2.483, 0.742, 12.69], [0.658, 7.078, 11.417], [1.226, 7.245, 8.532], [0.24, 4.218, 8.517], [8.42, 5.248, 17.099], [5.361, 7.169, 7.015], [0.87, 9.965, 8.355], [9.397, 2.346, 5.41], [8.196, 7.759, 11.807], [0.868, 0.959, 10.33], [4.699, 8.564, 6.628], [8.33, 1.373, 11.456], [9.644, 3.925, 5.811], [10.428, 0.563, 9.03], [2.118, 7.662, 11.888], [8.945, 10.497, 9.456], [4.219, 6.012, 6.948], [7.773, 5.666, 8.042], [6.551, 6.678, 6.023], [0.426, 3.892, 11.398], [4.083, 4.365, 11.54], [10.238, 3.695, 9.93], [0.819, 9.331, 6.855], [3.325, 0.527, 15.13], [2.749, 7.837, 8.37], [1.814, 3.294, 6.29], [7.871, 6.916, 10.437], [1.781, 2.994, 11.486], [4.567, 6.827, 12.432], [7.325, 2.927, 13.119], [4.271, 5.269, 12.92], [6.019, 4.172, 6.678], [0.948, 5.666, 8.628], [7.791, 0.121, 10.603], [6.196, 0.222, 10.145], [9.992, 1.498, 7.777], [9.785, 7.537, 12.172], [1.41, 1.772, 5.879], [4.403, 4.893, 10.004], [2.364, 9.515, 6.404], [7.235, 5.285, 6.533], [5.483, 4.562, 13.714], [3.644, 1.118, 10.539], [0.533, 7.704, 9.923], [8.723, 2.242, 12.758], [5.936, 3.004, 13.899], [4.112, 3.984, 8.595], [5.928, 7.349, 8.543], [10.37, 1.303, 6.196], [6.011, 5.141, 9.962], [9.794, 3.411, 12.424], [1.483, 3.366, 7.888], [7.899, 9.311, 11.519], [4.24, 8.919, 10.759], [1.95, 5.703, 17.0], [3.632, 6.337, 10.091], [8.346, 4.826, 5.416], [8.452, 3.942, 20.352], [3.369, 5.292, 22.773], [10.368, 0.041, 22.77], [10.335, 1.429, 19.025], [6.868, 7.82, 22.583], [6.865, 6.509, 18.871], [5.096, 5.658, 16.925], [3.368, 7.962, 20.452], [5.094, 3.95, 20.76], [1.555, 1.425, 20.917], [10.446, 6.754, 18.92], [10.369, 3.818, 24.159], [1.716, 9.207, 20.532], [8.617, 2.525, 24.53], [8.63, 6.662, 20.823], [1.618, 1.155, 23.052], [1.624, 3.946, 20.67], [5.118, 7.777, 24.538], [3.369, 3.817, 24.155], [4.71, 9.757, 13.274], [5.12, 1.154, 23.053], [10.279, 9.456, 18.919], [10.482, 4.203, 18.852], [8.602, 1.439, 20.927], [3.367, 2.566, 22.569], [8.622, 0.11, 19.318], [5.082, 1.395, 20.932], [1.622, 4.965, 24.589], [3.368, 0.039, 22.767], [8.618, 6.41, 23.07], [1.618, 2.524, 24.523], [6.271, 3.641, 18.49], [1.665, 5.41, 19.055], [8.619, 10.221, 24.586], [10.369, 5.294, 22.777], [6.891, 7.989, 20.451], [10.367, 9.074, 24.165], [1.492, 0.216, 19.198], [3.492, 9.316, 18.508], [5.118, 2.523, 24.525], [10.361, 2.57, 22.572], [6.464, 2.048, 17.203], [5.119, 4.964, 24.588], [10.388, 8.069, 20.442], [10.359, 7.821, 22.584], [8.616, 7.778, 24.545], [5.049, 9.118, 20.703], [6.867, 2.568, 22.57], [5.18, 6.608, 20.882], [8.618, 1.158, 23.055], [6.773, 2.807, 20.487], [5.121, 6.406, 23.066], [6.87, 3.817, 24.158], [8.611, 9.181, 20.784], [1.376, 0.022, 17.006], [7.144, 10.316, 14.394], [5.092, 0.07, 19.324], [3.368, 9.073, 24.162], [6.87, 5.293, 22.775], [1.62, 10.22, 24.584], [10.368, 2.855, 20.426], [5.117, 10.22, 24.584], [1.616, 7.778, 24.537], [8.62, 4.966, 24.59], [4.996, 5.263, 19.195], [3.3, 2.781, 20.459], [6.869, 9.072, 24.164], [7.168, 8.04, 15.794], [1.619, 6.407, 23.067], [6.869, 0.04, 22.77], [3.366, 7.818, 22.581], [6.325, 2.795, 15.446], [8.765, 0.241, 15.336], [5.178, 0.484, 17.211], [1.822, 8.654, 15.966], [4.416, 8.044, 15.555], [6.109, 8.64, 14.167], [8.225, 0.978, 17.077], [6.922, 6.437, 16.796], [6.883, 9.355, 18.946], [3.455, 6.636, 18.989], [4.787, 1.956, 13.42], [3.298, 1.288, 19.062], [3.352, 4.107, 18.871], [10.274, 9.468, 15.779], [9.451, 1.43, 13.967], [1.445, 2.686, 16.652], [8.879, 5.448, 19.053], [6.824, 1.3, 19.14], [3.64, 9.704, 16.526], [3.426, 6.207, 15.896], [2.514, 3.005, 16.363], [3.125, 5.46, 14.077], [3.594, 3.328, 16.074], [0.968, 9.552, 16.262], [1.643, 6.674, 20.877]]}, "structure_after_r2SCAN": {"cell_angstrom": [10.5, 10.5, 30.0], "elements": "O Si Si Si O O O Si O O O Si Si O Si O Si Si Si O Si O O Si O O O Si Si O O O O O Si O O Si O O Si O O O O Si O O Si O O O O Si O Si O O O Si Si O O Si O O O O O O O O O O O O O O O Hf O O O Hf O O O Hf O O Hf O Hf O O O O Hf O O O Hf O O Hf O O Hf Hf Hf O O O Hf O Hf O O O O O Hf Hf Hf Hf O O O Hf Hf O O Hf O O O Hf Hf Hf O Hf O O O Sn O O O Sn O Sn O O O O O O O O Sn O Sn Sn C O O C O", "tags": "001111000001101110010001101001100011101001111100110101001111100011011110122121111112121212212111211222211221211221212212121221111222122211212221111111111111111111111111", "positions_angstrom": [[3.377, 3.662, 6.087], [4.443, 4.417, 7.071], [6.942, 6.297, 9.276], [2.132, 1.399, 11.23], [7.139, 7.305, 12.878], [0.716, 5.423, 11.586], [4.053, 10.207, 8.535], [3.452, 9.07, 7.532], [10.32, 10.194, 5.9], [0.429, 7.787, 7.184], [9.6, 4.135, 7.398], [3.597, 7.485, 11.292], [4.56, 10.336, 10.06], [0.727, 4.237, 5.443], [3.644, 0.398, 13.594], [2.324, 0.595, 12.629], [0.633, 7.044, 11.423], [1.226, 7.245, 8.532], [0.24, 4.218, 8.517], [7.954, 4.708, 16.943], [5.361, 7.169, 7.015], [0.87, 9.965, 8.355], [9.397, 2.346, 5.41], [8.196, 7.748, 11.759], [0.835, 0.973, 10.317], [4.699, 8.564, 6.628], [8.239, 1.403, 11.39], [9.644, 3.925, 5.811], [10.428, 0.563, 9.03], [2.093, 7.621, 11.909], [8.942, 10.484, 9.446], [4.219, 6.012, 6.948], [7.773, 5.666, 8.042], [6.551, 6.678, 6.023], [0.354, 3.852, 11.429], [4.049, 4.299, 11.483], [10.237, 3.676, 9.928], [0.819, 9.331, 6.855], [2.994, 0.294, 15.068], [2.749, 7.837, 8.37], [1.814, 3.294, 6.29], [7.931, 6.952, 10.353], [1.712, 2.951, 11.563], [4.499, 6.745, 12.511], [7.117, 2.871, 13.069], [4.102, 5.144, 12.899], [6.019, 4.172, 6.678], [0.948, 5.666, 8.628], [7.776, 0.098, 10.579], [6.172, 0.162, 10.149], [9.992, 1.498, 7.777], [9.77, 7.518, 12.172], [1.41, 1.772, 5.879], [4.413, 4.888, 9.989], [2.364, 9.515, 6.404], [7.235, 5.285, 6.533], [5.227, 4.388, 13.782], [3.607, 1.083, 10.563], [0.54, 7.691, 9.932], [8.555, 2.235, 12.729], [5.721, 2.823, 13.862], [4.112, 3.984, 8.595], [5.928, 7.349, 8.543], [10.37, 1.303, 6.196], [6.015, 5.165, 9.978], [9.684, 3.368, 12.432], [1.483, 3.366, 7.888], [7.94, 9.32, 11.532], [4.23, 8.879, 10.767], [1.443, 5.313, 16.811], [3.633, 6.328, 10.122], [8.346, 4.826, 5.416], [7.963, 3.432, 20.179], [2.872, 4.774, 22.593], [9.871, -0.477, 22.59], [9.872, 0.944, 18.852], [6.37, 7.301, 22.403], [6.377, 6.021, 18.675], [4.578, 5.175, 16.771], [2.877, 7.47, 20.283], [4.59, 3.459, 20.592], [1.073, 0.92, 20.738], [9.936, 6.266, 18.738], [9.872, 3.3, 23.979], [1.235, 8.707, 20.351], [8.12, 2.006, 24.35], [8.131, 6.147, 20.645], [1.121, 0.637, 22.873], [1.133, 3.449, 20.492], [4.62, 7.259, 24.359], [2.872, 3.299, 23.976], [4.431, 9.499, 13.311], [4.623, 0.636, 22.873], [9.811, 8.968, 18.736], [9.988, 3.715, 18.685], [8.13, 0.93, 20.756], [2.87, 2.047, 22.39], [8.152, -0.386, 19.152], [4.596, 0.898, 20.752], [1.125, 4.446, 24.41], [2.871, -0.479, 22.587], [8.121, 5.892, 22.89], [1.12, 2.006, 24.344], [5.783, 3.166, 18.344], [1.168, 4.92, 18.875], [8.122, 9.703, 24.407], [9.872, 4.776, 22.598], [6.397, 7.487, 20.267], [9.87, 8.556, 23.986], [1.027, -0.276, 19.022], [3.009, 8.871, 18.319], [4.621, 2.005, 24.345], [9.864, 2.051, 22.392], [6.058, 1.593, 17.076], [4.622, 4.445, 24.409], [9.908, 7.571, 20.258], [9.862, 7.303, 22.404], [8.119, 7.26, 24.365], [4.556, 8.623, 20.524], [6.37, 2.049, 22.39], [4.687, 6.112, 20.698], [8.121, 0.639, 22.876], [6.276, 2.324, 20.333], [4.624, 5.888, 22.887], [6.373, 3.298, 23.978], [8.129, 8.665, 20.594], [0.923, -0.362, 16.81], [6.833, 9.955, 14.398], [4.623, -0.417, 19.158], [2.871, 8.554, 23.982], [6.373, 4.774, 22.595], [1.122, 9.701, 24.404], [9.881, 2.352, 20.256], [4.62, 9.701, 24.405], [1.119, 7.26, 24.357], [8.123, 4.447, 24.411], [4.493, 4.778, 19.024], [2.807, 2.294, 20.281], [6.372, 8.554, 23.985], [6.728, 7.421, 15.589], [1.122, 5.889, 22.887], [6.372, -0.479, 22.59], [2.869, 7.299, 22.402], [6.072, 2.528, 15.396], [8.468, 0.034, 15.193], [4.777, 0.04, 17.059], [1.43, 8.33, 15.683], [3.998, 7.668, 15.502], [5.833, 8.271, 14.028], [7.844, 0.581, 16.969], [6.431, 5.838, 16.6], [6.397, 8.873, 18.781], [2.964, 6.168, 18.801], [4.619, 1.721, 13.379], [2.817, 0.822, 18.877], [2.853, 3.627, 18.686], [9.893, 9.149, 15.458], [9.156, 1.35, 13.954], [0.809, 2.348, 16.242], [8.384, 4.951, 18.891], [6.362, 0.821, 18.989], [3.222, 9.34, 16.355], [2.95, 5.902, 15.798], [1.874, 2.694, 15.964], [2.835, 5.307, 13.898], [2.948, 3.049, 15.677], [0.561, 9.207, 16.002], [1.148, 6.168, 20.683]]}, "run_times": ["melt and quench of 2 cells with the learned potential PET-MAD, 64 runs (168 atoms): 2,251 to 5,944 s each on 4 vCPUs (AMD EPYC, Intel Xeon).", "r²SCAN relaxation, 119 runs (168 atoms): 182 to 920 s each on 16 vCPUs (AMD EPYC, Intel Xeon).", "HSE06 single point, 4 runs (168 atoms): 528 to 928 s each on 16 vCPUs (AMD EPYC, Intel Xeon)."]}